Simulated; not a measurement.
{"formula": "Na3TlY2O6", "space_group": "C2/m", "property": "orbital make-up of the electronic states", "method": {"name": "r²SCAN, with Löwdin's projections of the states", "program": "our DFT code", "known_error": "In our tests on 61 crystals, our DFT code and VASP agreed within 0.05 eV on a centre and 1 point on a share nine times in ten, but another choice of orbitals often changes a share by 10 to 60% of itself, and typically moves a centre by 0.1 eV, or by 0.3 for an early metal's d and 0.7 for a metal's p."}, "notes": ["Our DFT code projects the states on free atoms' orbitals, made orthogonal by Löwdin's method, and our own script averages over energy, so counts and shares are approximate.", "A shell's centre is the mean energy of the middle 80% of its filled states, over all its element's atoms, and its marks are the means around their 10% and 90% points. Its count includes its share of the bonds, so a formally empty shell has one too.", "What a shell has below the lowest energy that is counted, as in the 2s bands of N, O and F, is left out, so its count can be short.", "Energies are from the valence-band top, and states are counted down to −12 eV, or −17 for Tl 6s. A shell may have gaps between its marks, so its centre is a mean and needn't be a level. Weight in a distant band can pull a mark far out, and the centre too.", "The shares of the highest filled and the lowest empty state are means over any states that are degenerate with them. Those within 0.3 eV can differ, since a flatter band nearby can outweigh that state.", "The rest of the states lies in shells that aren't named, such as most elements' outer s, or in no orbital, as between the atoms. At the lowest empty state it is so large that the named shells are a poor description. Most metals' empty p shells aren't projected on, so their neighbours' counts and shares take in part of that weight.", "The d shell of Y is wide enough to take in part of the neighbours' states, so its weight in the filled states can be too high.", "These states are calculated without spin–orbit coupling, which would split Tl 6p.", "The remaining notes are on the crystal's structure and ground state.", "The gap in r²SCAN is typically 20 to 30% too narrow, by our tests."], "values": {"filled_shells": {"Tl 6s": {"electrons_per_atom": 0.9, "centre_eV": -5.04, "lower_mark_eV": -9.8, "upper_mark_eV": -4.6}, "Tl 6p": {"electrons_per_atom": 0.8, "centre_eV": -2.35, "lower_mark_eV": -2.8, "upper_mark_eV": -1.5}, "Y 4d": {"electrons_per_atom": 1.2, "centre_eV": -1.92, "lower_mark_eV": -3.8, "upper_mark_eV": -0.8}, "O 2p": {"electrons_per_atom": 5.0, "centre_eV": -1.24, "lower_mark_eV": -2.7, "upper_mark_eV": -0.3}}, "shares_within_0.3_eV_of_the_valence_band_top_percent": {"O 2p": 93, "Y 4d": 1, "the rest": 6}, "shares_within_0.3_eV_of_the_conduction_band_bottom_percent": {"O 2p": 32, "Tl 6s": 26, "Y 4d": 2, "the rest": 39}, "shares_of_the_highest_filled_state_percent": {"O 2p": 94, "Y 4d": 1, "the rest": 5}, "shares_of_the_lowest_empty_state_percent": {"O 2p": 28, "Tl 6s": 24, "Y 4d": 2, "the rest": 46}}, "structure": {"cell": {"a": 5.854, "b": 10.132, "c": 5.867, "beta": 109.41}, "sites": [["Na", "2a", 0, 0, 0], ["Na", "4g", 0, 0.3383, 0], ["Tl", "2d", 0, 0.5, 0.5], ["Y", "4h", 0, 0.1669, 0.5], ["O", "4i", 0.2337, 0, 0.7204], ["O", "8j", 0.2428, 0.3305, 0.7198]], "relaxed_in": "r²SCAN", "starting_structure": "a calculated one from the Alexandria database"}, "ground_state": {"method": "r²SCAN", "program": "our DFT code", "energy_above_hull_meV_per_atom": 26, "magnetic_order": "none"}, "run_times": {"this_property": ["Our DFT code, r²SCAN single point with density of states (12 atoms, 5×5×5 k-mesh, 1,440-point k-mesh for the density of states): 40 s on 16 vCPUs (Intel Xeon)."]}}